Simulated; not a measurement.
{"formula": "CaMnF5", "space_group": "C2/c", "property": "surface energy and band edges", "of": {"face": "(0 0 1)", "termination": "half a plane of CaF, with F at 0.94 Å beneath it as cut"}, "method": {"name": "r²SCAN+U (U = 1.7 eV on Mn) on a slab", "program": "dft"}, "notes": ["The cut leaves half of one plane on each side, and a face that ends in a whole plane can have very different values.", "The cut breaks 10.4 Ca–F (2.23 to 2.48 Å) and 3.5 Mn–F (2.06 Å) bonds per nm², for the two new faces together.", "The slab is bare and stoichiometric. A learned potential (PET-OMat) chose its cut and starting positions, from which r²SCAN+U relaxed it, with its middle held.", "The remaining notes are on the crystal's structure and ground state.", "In our tests on five chlorides and bromides, the gap in r²SCAN with a U was up to 1.5 eV too narrow. We have tested no fluoride, whose gap may be several eV too narrow.", "r²SCAN+U can choose the wrong magnetic order, or give one to a crystal that really has none."], "caution": "Some of these results are doubtful; see the notes after them.", "structure": {"cell": {"a": 9.008, "b": 6.377, "c": 7.875, "beta": 116.19}, "sites": [["Ca", "4e", 0, 0.4552, 0.25], ["Mn", "4a", 0, 0, 0], ["F", "4e", 0, 0.0947, 0.25], ["F", "8f", 0.0106, 0.2971, 0.9681], ["F", "8f", 0.2253, 0.0166, 0.6168]], "relaxed_in": "r²SCAN+U (U = 1.7 eV on Mn)", "starting_structure": "a calculated one from the Materials Project", "slab": {"atoms": 56, "thickness_A": 14.1, "surface_cell": {"a": 6.38, "b": 9.01, "gamma": 90.0}}}, "values": {"surface_energy_J_per_m2": null, "ionisation_energy_eV": null, "electron_affinity_eV": null}, "ground_state": {"method": "r²SCAN+U", "program": "dft", "energy_above_hull_meV_per_atom": 0, "magnetic_order": "antiferromagnetic"}, "notes_on_the_results": {"notes": ["More than 3.5 Å below the face, neighbouring atoms move 0.5 Å against each other as the slab relaxes, so it may no longer be a piece of this crystal. So its figures are unreliable, and none is given as a value.", "In the slab, the orbitals that have a U started from the crystal's own filling. The free atoms were slightly shaken. Some or all of the outer Mn ions ended in another filling than the crystal's. The outer ions' other fillings weren't searched, and one may lie lower."], "on_the_method": {"known_error": "None applies, since it gives no value."}}, "run_times": {"this_property": ["The learned potential PET-OMat, first guess at the structure, which DFT may not use (14 atoms): 13 s on 4 vCPUs (AMD EPYC).", "The learned potential PET-OMat, screening and relaxations of candidate slabs, 4 runs: from 2.0 min (at most 96 atoms, 1 face) to 12 min (at most 96 atoms, 15 faces) on 16 vCPUs (AMD EPYC), summing to 21 min.", "r²SCAN+U relaxation in a fixed cell, 8 runs (spin-polarised): from 25 s (14 atoms, 64 k-points, 5 steps) to 3.0 min (126 atoms, 3 k-points, cell with vacuum, 6 steps) on 16 vCPUs, summing to 12 min.", "r²SCAN+U single point, 10 runs (spin-polarised): from 10 s (14 atoms, 64 k-points) to 4.0 min (126 atoms, 8 k-points, cell with vacuum) on 16 vCPUs (AMD EPYC), summing to 11 min.", "r²SCAN+U single point with band energies, 2 runs (8 k-points, spin-polarised, cell with vacuum): 4.7 min (84 atoms, bands at 22 k-points) and 11 min (126 atoms, bands at 17 k-points) on 16 vCPUs (AMD EPYC).", "r²SCAN+U single point with band energies (14 atoms, 45 k-points, bands at 1 k-point, spin-polarised): 17 s on 4 vCPUs (AMD EPYC).", "HSE06 single point with band energies (14 atoms, 45 k-points, bands at 4 k-points, spin-polarised): 57 s on 16 vCPUs (AMD EPYC).", "HSE06 single point (56 atoms, 6 k-points, spin-polarised, cell with vacuum): 82 min on 16 vCPUs (AMD EPYC).", "HSE06 single point (84 atoms, 2 k-points, spin-polarised, cell with vacuum): 39 min on 32 vCPUs (AMD EPYC).", "Together these used 59 vCPU-hours.", "These runs were for 3 cuts of its faces together."]}}